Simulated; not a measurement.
{"formula": "C8H7EuO9S", "space_group": "P-1", "property": "magnetic ordering temperature, exchange couplings and magnons", "method": {"name": "r²SCAN+U (U = 5.4 eV on Eu) linear response, with a classical Monte Carlo", "program": "The DFT code and UppASD 6.0.2", "known_error": "Our tests had too few crystals with such spins to give its error."}, "notes": ["These values belong to the calculated collinear order, which may well not be the real one, and another order would have others.", "The spins are turned slightly, with all the electrons free to relax, and the energy is mapped on E = −Σ J e·e over pairs of unit vectors, so a positive J favours parallel spins.", "The response is on a k-mesh of 40 points, with 532 empty bands and a smearing of 0.05 eV.", "The Curie–Weiss temperature is much rougher than an ordering temperature, and can have the wrong sign where couplings compete.", "With the same couplings, quantum spins S would have mean-field and Curie–Weiss temperatures (S + 1)/S times as large as these classical ones.", "The model leaves out the spins' dipolar energy, which matters where they order at a few kelvin.", "With a U the couplings and magnons may still be too strong. Classical spins order too low, which can hide that in the temperature.", "The remaining notes are on the crystal's structure and ground state.", "r²SCAN puts Eu's filled 4f levels too high, which narrows the gap of a compound of divalent Eu or closes it, and its volume can be 5% too small. It also binds trivalent Eu too weakly, by about 0.6 eV for each Eu atom beyond its usual error, in our test against measurement.", "Beside the open 4f shell of trivalent Ce, Eu or Yb, the gap in r²SCAN+rVV10 usually opens at the 4f levels, and was 4 to 8 times too narrow in our tests on five oxides.", "r²SCAN+rVV10 can choose the wrong magnetic order, or give one to a crystal that really has none."], "caution": "Some of these results are doubtful; see the notes after them.", "values": {"curie_temperature_K": null}, "structure": {"cell": {"a": 6.029, "b": 9.377, "c": 10.549, "alpha": 98.93, "beta": 95.7, "gamma": 108.76}, "sites": [["Eu", "2i", 0.1623, 0.1683, 0.3947], ["H", "2i", -0.0136, 0.65, 0.3904], ["H", "2i", 0.1265, 0.4736, 0.3867], ["H", "2i", 0.1658, 0.8646, 0.9778], ["H", "2i", 0.195, 0.8101, 0.4268], ["H", "2i", 0.2043, 0.3227, 0.8548], ["H", "2i", 0.3481, 0.3778, 0.0911], ["H", "2i", 0.3971, 0.521, 0.4053], ["C", "2i", 0.2846, 0.9489, 0.2342], ["C", "2i", 0.3018, 0.8218, 0.0137], ["C", "2i", 0.3414, 0.2812, 0.8916], ["C", "2i", 0.3476, 0.1726, 0.6629], ["C", "2i", 0.3857, 0.8553, 0.1466], ["C", "2i", 0.3959, 0.7366, 0.9298], ["C", "2i", 0.4234, 0.3136, 0.0241], ["C", "2i", 0.4367, 0.1974, 0.8053], ["O", "2i", 0.0717, 0.7369, 0.4607], ["O", "2i", 0.1233, 0.5268, 0.7355], ["O", "2i", 0.148, 0.7928, 0.745], ["O", "2i", 0.1422, 0.0076, 0.1873], ["O", "2i", 0.1747, 0.0548, 0.6059], ["O", "2i", 0.2569, 0.4454, 0.4235], ["O", "2i", 0.3465, 0.9709, 0.3568], ["O", "2i", 0.4371, 0.278, 0.6033], ["O", "2i", 0.4804, 0.7112, 0.6925], ["S", "2i", 0.2787, 0.6881, 0.7624]], "relaxed_in": "r²SCAN+rVV10", "starting_structure": "a measured one from the Crystallography Open Database"}, "ground_state": {"method": "r²SCAN+rVV10", "program": "dft", "energy_above_hull_meV_per_atom": 137, "magnetic_order": "ferromagnetic", "kind_of_order_is_decided_in_this_method": false}, "notes_on_the_results": {"notes": ["None of the figures below is given as a value, since its Eu has the moment of the trivalent ion, whose real orbital moment cancels its spin, so that the real crystal may lack the model's spins on Eu.", "In this calculation it is an insulator. Its spins are Eu 6.00 μB, with what they induce around them.", "The chief couplings in meV, each with the first atom's number of such neighbours: Eu–Eu +0.07 (1 at 4.22 Å).", "All of one atom's couplings add up to: Eu +0.08 meV. The model fades them out between 7 and 14 Å, and each sum is of the faded ones, though the chief couplings are given whole.", "Cooled in UppASD, the model ends in another collinear order, under 0.01 meV per spin below this order. That gain is 0.2% of the cooled state's energy. In that state the Eu–Eu pairs at 10.13 Å that are parallel in this order have a mean cosine of −1.00, and the Eu–Eu pairs at 10.55 Å that are parallel in this order have a mean cosine of −1.00.", "In a classical Monte Carlo (UppASD) the cooled state orders at 0.02 K, against 0.32 K in mean field. That state isn't the collinear order that was calculated. In one direction its order has next to no stiffness, since its layers or chains are hardly coupled or since couplings cancel, and a lone layer or chain of such spins never quite orders. So the Monte Carlo's figure is only an estimate: the temperature at which the order spreads across the finite sample that was simulated, or across one of its layers. Whether and where the real crystal orders would depend on its anisotropy and on quantum fluctuations, which are left out. The Curie–Weiss temperature is +0.32 K.", "In our tests this response put near neighbours' couplings up to about 4 meV too far in favour of the order that it started from. With couplings as weak as these, that can decide whether the order is stable, and raise its temperature and its magnons' energies and speeds.", "The remaining notes are on the crystal's structure and ground state.", "Its Eu has a moment of about 6 μB, which marks it as trivalent, or nearly so. The real trivalent ion has no moment in its ground state, since its orbital moment, which is left out here, cancels its spin. r²SCAN+rVV10 also puts its one empty majority-spin 4f level at or just above the Fermi level, which closes any real gap or makes it far too narrow.", "The magnetic order is undecided, since the lowest states are too close to rank with confidence.", "The gap depends on the order: in r²SCAN+rVV10 and on the same k-points, another state, with opposed spins and no net moment, has a gap that is 0.06 eV wider."]}, "run_times": {"this_property": ["r²SCAN+U single point (52 atoms, 36 k-points, spin-polarised, light settings): 27 s on 16 vCPUs (AMD EPYC).", "r²SCAN+U single point with exchange couplings (52 atoms, 40 k-points, spin-polarised): 16 min on 32 vCPUs (Intel Xeon).", "UppASD, classical Heisenberg Monte Carlo temperature scan with the model's ground state (2 spins and 43 couplings per cell, supercells of some thousands of spins): 32 s on 16 vCPUs (AMD EPYC).", "Together these used 8.8 vCPU-hours."]}}